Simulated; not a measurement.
{"formula": "BaPrMn2O6", "space_group": "P4/mmm", "property": "magnetic ground state among collinear orders", "method": {"name": "r²SCAN+U (U = 1.7 eV on Mn)", "program": "our DFT code", "known_error": "On oxides and halides with a U in our tests, it told rightly whether a magnet has a net moment or is an antiferromagnet in 158 of 184, missed measured ordered moments by 0.3 μB on average, and gave an order to 10 of 11 that really have none. Its competing phases and elements may have used one too. Put on one zero, their energies agreed within 0.13 meV per atom in nine of ten, but about one magnetic run in fifty ended in another state."}, "notes": ["The moments are spins alone, and a site's is that within a sphere whose radius is about 0.4 of its atom's shortest bond.", "A label such as O2 counts that element's sites, in the structure's order.", "The polarisation is averaged over about 0.1 eV.", "Pr is calculated as trivalent, with its 4f electrons held in the core, so their moment and levels are left out. Its PAW file is pslibrary's, regenerated with an added f projector that was set by agreement with VASP."], "caution": "Some of these results are doubtful; see the notes after them.", "values": {"magnetic_order_without_4f_moments": "ferromagnetic", "kind_of_order_is_decided_in_this_method": true, "net_moment_without_4f_moments_μB_per_formula_unit": 7.0, "magnetisation_without_4f_moments_T": 0.69, "site_moments_without_4f_moments_μB": {"Mn": 3.13, "O2": -0.05, "O3": -0.03}, "spin_polarisation_at_fermi_level_percent_without_4f_moments": 100, "whole_band_gap_of_the_insulating_spin_eV": 2.96, "list_of_orders": [{"order": "parallel spins", "energy_meV_per_magnetic_atom": 0}, {"order": "spins opposed in none of the Mn–Mn pairs at 3.86 Å, none at 3.90 Å and all at 3.95 Å", "energy_meV_per_magnetic_atom": 37}, {"order": "spins opposed in all of the Mn–Mn pairs at 3.86 Å, none at 3.90 Å and none at 3.95 Å", "energy_meV_per_magnetic_atom": 47}, {"order": "spins opposed in all of the Mn–Mn pairs at 3.86 Å, none at 3.90 Å and all at 3.95 Å", "energy_meV_per_magnetic_atom": 55}, {"order": "spins opposed in all of the Mn–Mn pairs at 3.86 Å, all at 3.90 Å and all at 3.95 Å", "energy_meV_per_magnetic_atom": 392}]}, "structure": {"cell": {"a": 3.903, "c": 7.797}, "sites": [["Ba", "1a", 0, 0, 0], ["Pr", "1b", 0, 0, 0.5], ["Mn", "2h", 0.5, 0.5, 0.2528], ["O", "1c", 0.5, 0.5, 0], ["O", "1d", 0.5, 0.5, 0.5], ["O", "4i", 0, 0.5, 0.2712]], "relaxed_in": "r²SCAN+U (U = 1.7 eV on Mn)", "starting_structure": "a calculated one from the Materials Project"}, "ground_state": {"method": "r²SCAN+U", "program": "our DFT code", "energy_above_hull_meV_per_atom": 1}, "notes_on_the_results": {"notes": ["By their coarse meshes of k-points, the list's energies can be several meV off.", "The pairs that O bridges at over 140° are Mn–O–Mn at 3.86 to 3.94 Å (172 to 180°).", "This is the lowest state found from 12 collinear starts. The list's distances and energies, per Mn, are from rougher runs with fewer k-points, on the structure relaxed from parallel spins. With the two compared states relaxed and with the full k-points, the best other state lies 37 meV per Mn higher. The list leaves out further states, from +55 up.", "The Mn ions lie on a symmetry axis and, by a rough count from the net moment, may have their d level partly filled, and no run started from a Jahn–Teller distortion that alternates from ion to ion. So r²SCAN+U could have missed a gap that needs such a distortion, or an order of the orbitals or charges.", "The electrons with a U may settle in several states, and this is the lowest that a search found in this cell.", "It is a half-metal, with its gap in the minority spin.", "The crystal comes out as a metal with its U, which suits insulators: a U favours moments, and an order of charges or orbitals that would open a gap can be missed."]}}